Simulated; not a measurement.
{"formula": "Li3Mn2CrO6", "space_group": "C2/m", "property": "band gap", "method": {"name": "HSE06, without phonons or spin–orbit coupling", "program": "dft", "known_error": "In our tests on 44 magnetic insulators of 3d metals, HSE06 missed the measured gap, mostly an edge of absorption, by 0.7 eV on average, and was usually too wide."}, "notes": ["Whether the gap is direct is judged in the zone of the magnetic cell, which is twice as large as the crystal's primitive cell and folds its bands.", "The remaining notes are on the crystal's structure and ground state.", "r²SCAN+U can choose the wrong magnetic order, or give one to a crystal that really has none."], "structure": {"cell": {"a": 12.454, "b": 3.001, "c": 5.956, "beta": 104.59}, "sites": [["Li", "2a", 0, 0, 0], ["Li", "4i", 0.3302, 0, 0.6602], ["Mn", "4i", 0.3305, 0, 0.1726], ["Cr", "2c", 0, 0, 0.5], ["O", "4i", 0.1625, 0, 0.5856], ["O", "4i", 0.1739, 0, 0.0781], ["O", "4i", 0.4904, 0, 0.2663]], "relaxed_in": "r²SCAN+U (U = 1.7 eV on Mn and 1 eV on Cr)", "starting_structure": "a calculated one from the Materials Project"}, "values": {"band_gap_eV": 2.33, "gap_type": "direct", "least_direct_gap_eV": 2.33, "sizes_of_the_largest_moments_within_atomic_spheres_μB": {"Mn": 3.28, "Cr": 2.42}}, "ground_state": {"method": "r²SCAN+U", "program": "dft", "energy_above_hull_meV_per_atom": 43, "band_gap_eV": 0.92, "magnetic_order": "antiferromagnetic"}, "run_times": {"this_property": ["HSE06 single point with band energies (24 atoms, 40 k-points, bands at 6 k-points, spin-polarised): 2.0 min on 16 vCPUs (Intel Xeon)."]}}